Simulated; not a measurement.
{"formula": "Sr2YWO6", "space_group": "P2_1/c", "property": "electronic permittivity and Born charges", "method": {"name": "HSE06 perturbation theory, with the ions held, on the structure from r²SCAN+U (U = 3 eV on W), in its magnetic order", "program": "dft", "known_error": "In our tests of HSE06 on 15 magnetic insulators, beside four in which it gave no value or didn't finish, the electronic permittivity was typically 6% from the measured one, and no crystal's mean error was much over 10%, except in two compounds of Eu, whose values were 20 and 51% too high, but no tested crystal had a moment on a 4d or 5d metal."}, "notes": ["The indices and the reflectance, at normal incidence, hold well below the gap and above the vibrations, and the polarisability is by Clausius and Mossotti's relation. A single permittivity is a mean over directions, and the single index and the reflectance follow from the mean electronic permittivity. The principal indices are listed lowest first, and the birefringence is their spread.", "Tensors have x along a and y in the plane of a and b, and a Born tensor is that of the atom at its site's listed position, with a row for each direction of the field. An element's sites are numbered in the structure's order.", "The structure's stability wasn't tested in HSE06.", "The values leave out spin–orbit coupling.", "The remaining notes are on the crystal's structure and ground state.", "The gap in r²SCAN+U may be too narrow, but a U on Mo or W can also open a gap in a crystal that is really a metal.", "The magnetic orders were compared without spin–orbit coupling, which is strong on W, and can change which is lowest.", "r²SCAN+U can choose the wrong magnetic order, or give one to a crystal that really has none.", "A U can give moments to a compound with one d electron that really has none, as it does the metal SrVO₃, and VO₂, whose ions really pair."], "caution": "Some of these results are doubtful; see the notes after them.", "values": {"electronic_permittivity": 4.43, "refractive_index": 2.11, "principal_refractive_indices": [2.081, 2.089, 2.145], "birefringence": 0.064, "reflectance_below_the_gap": 0.127, "electronic_polarisability_Å3_per_formula_unit": 17.8, "electronic_permittivity_tensor": [[4.33, 0, 0.03], [0, 4.36, 0], [0.03, 0, 4.6]], "born_charges_e": [{"site": "Sr", "mean": 2.51, "tensor": [[2.56, 0.18, 0.05], [0.12, 2.5, 0.05], [-0.01, 0.09, 2.46]]}, {"site": "Y", "mean": 4.55, "tensor": [[4.59, 0.2, -0.46], [-0.42, 4.44, 0.12], [0.4, 0.24, 4.62]]}, {"site": "W", "mean": 6.13, "tensor": [[6.56, -0.46, 0.34], [-0.69, 6.05, -0.18], [-0.04, 0.02, 5.77]]}, {"site": "O1", "mean": -2.69, "tensor": [[-3.4, 1.34, -0.24], [1.39, -2.87, 0.15], [-0.25, 0.12, -1.8]]}, {"site": "O2", "mean": -2.57, "tensor": [[-2.8, -1.09, -0.05], [-1.21, -3.26, -0.22], [-0.16, -0.23, -1.65]]}, {"site": "O3", "mean": -2.59, "tensor": [[-1.93, 0.1, 0.3], [0.16, -1.62, 0.17], [0.23, -0.02, -4.21]]}]}, "structure": {"cell": {"a": 5.788, "b": 5.833, "c": 10.154, "beta": 125.4}, "sites": [["Sr", "4e", 0.2477, 0.038, 0.7524], ["Y", "2a", 0, 0, 0], ["W", "2d", 0.5, 0, 0.5], ["O", "4e", 0.1936, 0.1875, 0.4654], ["O", "4e", 0.2646, 0.7192, 0.4583], ["O", "4e", 0.3391, 0.0189, 0.2639]], "relaxed_in": "r²SCAN+U (U = 3 eV on W)", "starting_structure": "a calculated one from the Alexandria database"}, "ground_state": {"method": "r²SCAN+U", "program": "dft", "energy_above_hull_meV_per_atom": 14, "magnetic_order": "ferromagnetic", "kind_of_order_is_decided_in_this_method": false}, "notes_on_the_results": {"notes": ["Where the gap without exact exchange is narrow or closed, as it is here, HSE06's electronic permittivity can be far off.", "The remaining notes are on the crystal's structure and ground state.", "The lowest calculated mixture of competing phases rests on the fitted energy of W, with which that metal's compounds are usually off by 0.1 eV for each of its atoms, and seldom by over 0.3. Alloys and other metal-rich compounds of W are left out in r²SCAN+U, and one of them might lower the mixture.", "The magnetic order is undecided, since the lowest states are too close to rank with confidence.", "The gap depends on the order: in r²SCAN+U and on the same k-points, another state, with opposed spins and no net moment, has a gap that is 0.26 eV wider."]}, "run_times": {"this_property": ["HSE06 single point (20 atoms, 36 k-points, spin-polarised): 7.2 min on 16 vCPUs (AMD EPYC).", "HSE06 DFPT permittivity and Born charges with their ground state (20 atoms, 36 k-points, spin-polarised): 65 min on 16 vCPUs (Intel Xeon).", "Together these used 19 vCPU-hours."]}}